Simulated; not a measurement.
{"molecule": "PtI", "what": "The cross section and rate for the ionisation of platinum monoiodide by electrons, with its polarisability, in the gas", "formula": "IPt", "about": "Each species is calculated as one molecule in vacuum, in its lowest form found. Molecules are chosen to fill series, and some have never been made.", "series": ["The ions of MI, in the gas", "The ions of PtX, in the gas", "The ions of PtIₙ, in the gas"], "method": {"structure": "The lowest form found of the neutral, a doublet, from starts that the learned potential OrbMol-v2 proposed. It was relaxed in ωB97X-D3(BJ), in PySCF.", "cross_section": "The binary-encounter-Bethe (BEB) model of Kim and Rudd (Phys. Rev. A 50, 3954), a formula with no fitted constant, on the binding and kinetic energies of Hartree–Fock orbitals from PySCF 2.15.1. Those are in def2-TZVP. The level with the largest share (92%) of the orbital that ωB97X-D3(BJ)'s ion lacks is moved to ωB97M-V's vertical ionisation energy, as is any that lies above that, and the others keep Hartree–Fock's energies, which are often too deep. The rates depend strongly on those levels, so they're rougher than the peak. It's the total over all the ions that a collision gives, but leaves out excitation followed by autoionisation. Orbitals of like energies are listed together. Atoms beyond Ne have that basis uncontracted, and SBKJC core potentials, after Huo and Kim (Chem. Phys. Lett. 319, 576). Ionisation from those cores is left out.", "on_G₀W₀'s_levels": "The same sum, on ωB97X-D3(BJ)'s orbitals in that basis, with their binding energies from PySCF's G₀W₀ (density-fitted, by analytic continuation), and with no level moved. Each estimates a band of the photoelectron spectrum, without spin–orbit coupling, though beyond about 20 eV a real band often breaks up into satellites. Levels that DFT puts deeper than 40 eV only keep DFT's energies, and are marked so. A level's make-up is Löwdin's, in the free atoms' orbitals. Each spin has levels of its own, which only roughly stand for the ion's multiplets.", "dipole_and_polarisability": "ωB97M-V without its VV10 term, in PySCF, with all electrons in x2c-TZVPPall and diffuse functions. The polarisability is the electronic part alone, from the dipole in small static fields."}, "checks_against_measurements": ["On 1 measured peak cross section of a transition metal's compound, BEB on Hartree–Fock's levels is off by 0.30 Å² (2.0%), but that is too few to judge. BEB on G₀W₀'s levels is off by 9.7%.", "The rates, and the cross sections away from the peak, aren't checked.", "On 23 measured first photoelectron bands of transition metals' compounds (mostly closed shells), G₀W₀ is off by a mean of 0.25 eV (2.6%) and at most 0.7 eV, which passes the limit of 5% that was set beforehand. Their deeper levels aren't checked.", "On 16 measured polarisabilities (of hydrides, halides, three metallocenes and OsO4), ωB97M-V is off by a mean of 0.31 Å³ (3.6%), which passes the limit of 6% that was set beforehand, as do its trends. It had no case like this one, so this counts as unchecked."], "vertical_ionisation_energy_eV": {"ωB97M-V": 8.68, "PBE0-D3(BJ)": 8.62, "r²SCAN-D4": 8.47, "B2GP-PLYP-D3(BJ)": 8.69, "CCSD(T)": 8.65}, "Hartree–Fock_orbitals_[binding_eV,kinetic_eV,electrons]": [[9.1, 20.1, 4, "moved to the ionisation energy"], [10.0, 22.1, 1], [11.1, 62.5, 2], [11.5, 18.8, 1], [12.2, 62.4, 2], [12.8, 54.9, 2], [13.2, 56.3, 2], [14.0, 52.2, 1], [23.4, 11.3, 2], [69.9, 63.8, 3], [71.1, 63.4, 2], [72.6, 63.7, 1], [120.5, 48.7, 2]], "BEB_cross_section_Å²": {"10 eV": 0.65, "12 eV": 1.85, "15 eV": 4.01, "20 eV": 6.9, "30 eV": 10.1, "50 eV": 12.0, "70 eV": 12.0, "100 eV": 11.3, "200 eV": 8.63, "500 eV": 4.97, "1000 eV": 2.99}, "its_peak": {"eV": 59, "Å²": 12.2}, "BEB_rate_coefficient_for_Maxwellian_electrons_m³_per_s": {"kT = 2 eV": {"value": 8.9e-16, "with_the_methods'_highest_and_lowest_ionisation_energies": [8.9e-16, 1e-15]}, "kT = 3 eV": {"value": 5.5e-15, "with_the_methods'_highest_and_lowest_ionisation_energies": [5.5e-15, 6e-15]}, "kT = 5 eV": {"value": 2.7e-14, "with_the_methods'_highest_and_lowest_ionisation_energies": [2.7e-14, 2.9e-14]}, "kT = 10 eV": {"value": 1.1e-13, "with_the_methods'_highest_and_lowest_ionisation_energies": [1.1e-13, 1.2e-13]}}, "on_G₀W₀'s_levels": {"G₀W₀_levels_[binding_eV,kinetic_eV,electrons,make-up]": [[8.8, 27.5, 4, "77% I 5p, 24% Pt 5d"], [9.5, 61.3, 2, "100% Pt 5d"], [9.8, 31.2, 1, "35% I 5p, 32% Pt 5d"], [10.3, 61.3, 2, "100% Pt 5d"], [11.1, 46.2, 2, "75% Pt 5d, 25% I 5p"], [11.3, 47.9, 2, "78% Pt 5d, 22% I 5p"], [11.6, 23.6, 1, "64% I 5p, 21% Pt 5d"], [12.3, 41.1, 1, "57% Pt 5d, 36% I 5p"], [20.6, 11.5, 2, "92% I 5s"], [62.7, 64.3, 5, "100% Pt 5p", "DFT's"], [64.0, 64.3, 1, "100% Pt 5p", "DFT's"], [108.7, 50.1, 2, "100% Pt 5s", "DFT's"]], "BEB_cross_section_Å²": {"10 eV": 0.54, "12 eV": 1.97, "15 eV": 4.43, "20 eV": 7.49, "30 eV": 11.0, "50 eV": 13.2, "70 eV": 13.2, "100 eV": 12.5, "200 eV": 9.56, "500 eV": 5.49, "1000 eV": 3.3}, "its_peak": {"eV": 60, "Å²": 13.3}, "BEB_rate_coefficient_for_Maxwellian_electrons_m³_per_s": {"kT = 2 eV": 9.1e-16, "kT = 3 eV": 5.8e-15, "kT = 5 eV": 3e-14, "kT = 10 eV": 1.2e-13}, "agreement": "Its first level, at 8.74 eV, is 2% below ωB97M-V's vertical ionisation energy without its spin–orbit shift. Its peak is 10% above that on Hartree–Fock's levels, and its rate at kT = 3 eV is 6% above theirs."}, "in_ωB97M-V": {"dipole_moment_D": 3.4, "mean_polarisability_Å³": "It has no value, since the dipole didn't change linearly with the field."}, "atoms_in_ωB97X-D3(BJ)_Å": "Pt 0.000 0.000 0.000; I -2.456 0.053 -0.386", "notes_on_the_results": {"doubts": ["The spin–orbit shift, which is only rough for a transition metal's ions, is 0.28 eV for the vertical ionisation energy."]}, "run_times": ["ωB97X-D3(BJ) relaxations of a neutral species, with its vibrations, and its single points in four functionals and with spin–orbit coupling, and its ions at that structure, its Hartree–Fock orbitals and its dipole in small fields, in PySCF (2 atoms): 470 s on 4 vCPUs (AMD EPYC).", "ωB97X-D3(BJ) single points of a neutral and its cation, with the neutral's Hartree–Fock orbitals and G0W0 levels, in PySCF (2 atoms): 26 s on 4 vCPUs (AMD EPYC)."]}